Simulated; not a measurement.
{"formula": "C16H12Cl4CuN2O5", "space_group": "P-1", "property": "orbital make-up of the electronic states", "method": {"name": "r²SCAN+rVV10, with Löwdin's projections of the states", "program": "our DFT code", "known_error": "In our tests on 61 crystals, our DFT code and VASP agreed within 0.05 eV on a centre and 1 point on a share nine times in ten, but another choice of orbitals often changes a share by 10 to 60% of itself, and typically moves a centre by 0.1 eV, or by 0.3 for an early metal's d and 0.7 for a metal's p."}, "notes": ["Our DFT code projects the states on free atoms' orbitals, made orthogonal by Löwdin's method, and our own script averages over energy, so counts and shares are approximate.", "A shell's centre is the mean energy of the middle 80% of its filled states, over all its element's atoms, and its marks are the means around their 10% and 90% points. Its count includes its share of the bonds, so a formally empty shell has one too.", "Energies are from the valence-band top, and states are counted down to −12 eV. A shell may have gaps between its marks, so its centre is a mean and needn't be a level. Weight in a distant band can pull a mark far out, and the centre too.", "The shares of the highest filled and the lowest empty state are means over any states that are degenerate with them. Those within 0.3 eV can differ, since a flatter band nearby can outweigh that state.", "The rest of the states lies in shells that aren't named, such as most elements' outer s, or in no orbital, as between the atoms. Most metals' empty p shells aren't projected on, so their neighbours' counts and shares take in part of that weight.", "The remaining notes are on the crystal's structure and ground state.", "r²SCAN binds monovalent Cu in oxides too weakly against divalent Cu and the metal, by about 0.1 eV for each Cu atom in our test against measurement. So it makes Cu₂O unstable against CuO and Cu, though the real one is stable. r²SCAN binds monovalent Cu in halides too weakly against divalent Cu and the metal, by 0.3 to 0.5 eV for each Cu atom in our tests against measurement. So it makes the real CuCl, CuBr and CuI unstable, and halides with less Cu too stable.", "Without a U, the gap in r²SCAN+rVV10 of a compound with moments on an open d shell can be several times too narrow.", "r²SCAN+rVV10 can choose the wrong magnetic order, or give one to a crystal that really has none."], "caution": "Some of these results are doubtful; see the notes after them.", "values": {"filled_shells": {"N 2p": {"electrons_per_atom": 3.6, "centre_eV": -5.2, "lower_mark_eV": -10.2, "upper_mark_eV": -1.6}, "H 1s": {"electrons_per_atom": 0.6, "centre_eV": -6.25, "lower_mark_eV": -10.0, "upper_mark_eV": -3.1}, "Cu 3d": {"electrons_per_atom": 9.2, "centre_eV": -1.93, "lower_mark_eV": -4.5, "upper_mark_eV": -0.3}, "C 2p": {"electrons_per_atom": 2.6, "centre_eV": -5.44, "lower_mark_eV": -9.9, "upper_mark_eV": -1.7}, "O 2p": {"electrons_per_atom": 4.8, "centre_eV": -3.6, "lower_mark_eV": -7.6, "upper_mark_eV": -0.8}, "Cl 3p": {"electrons_per_atom": 5.0, "centre_eV": -2.97, "lower_mark_eV": -6.4, "upper_mark_eV": -1.4}}, "shares_within_0.3_eV_of_the_valence_band_top_percent": {"Cu 3d": 41, "O 2p": 33, "N 2p": 10, "C 2p": 6, "Cl 3p": 3, "H 1s": 1, "the rest": 6}, "shares_within_0.3_eV_of_the_conduction_band_bottom_percent": {"Cu 3d": 60, "O 2p": 14, "N 2p": 13, "C 2p": 3, "H 1s": 1, "Cl 3p": 1, "the rest": 8}, "shares_of_the_highest_filled_state_percent": {"Cu 3d": 52, "O 2p": 36, "C 2p": 4, "Cl 3p": 2, "N 2p": 2, "the rest": 4}, "shares_of_the_lowest_empty_state_percent": {"Cu 3d": 61, "O 2p": 13, "N 2p": 13, "C 2p": 3, "H 1s": 1, "Cl 3p": 1, "the rest": 9}, "other_spins_edge_below_the_valence_band_top_eV": 0.06, "other_spins_edge_above_the_conduction_band_bottom_eV": 0.71, "top_and_bottom_have_opposite_spins": false}, "structure": {"cell": {"a": 8.134, "b": 10.712, "c": 11.661, "alpha": 67.34, "beta": 76.93, "gamma": 74.3}, "sites": [["N", "2i", 0.1762, 0.4573, 0.3557], ["N", "2i", 0.3158, 0.2723, 0.5523], ["H", "2i", 0.0176, 0.7589, 0.1445], ["H", "2i", 0.0408, 0.8114, 0.8625], ["H", "2i", 0.0771, 0.8506, 0.2954], ["H", "2i", 0.0847, 0.5034, 0.191], ["H", "2i", 0.1851, 0.7964, 0.5008], ["H", "2i", 0.178, 0.0298, 0.4525], ["H", "2i", 0.1937, 0.0053, 0.595], ["H", "2i", 0.3225, 0.623, 0.6822], ["H", "2i", 0.4298, 0.0714, 0.642], ["H", "2i", 0.4513, 0.3694, 0.7992], ["H", "2i", 0.4165, 0.3317, 0.1578], ["H", "2i", 0.5199, 0.1252, 0.8054], ["Cu", "2i", 0.2355, 0.2498, 0.4146], ["C", "2i", 0.0715, 0.6899, 0.2293], ["C", "2i", 0.0983, 0.1826, 0.1151], ["C", "2i", 0.1029, 0.7406, 0.3126], ["C", "2i", 0.1089, 0.5469, 0.254], ["C", "2i", 0.1656, 0.1483, 0.2394], ["C", "2i", 0.1736, 0.6473, 0.4215], ["C", "2i", 0.2084, 0.5059, 0.4382], ["C", "2i", 0.2151, 0.6875, 0.5134], ["C", "2i", 0.285, 0.4058, 0.5438], ["C", "2i", 0.2911, 0.5915, 0.6133], ["C", "2i", 0.3304, 0.4476, 0.6309], ["C", "2i", 0.3997, 0.1758, 0.6431], ["C", "2i", 0.3912, 0.8269, 0.728], ["C", "2i", 0.4142, 0.3429, 0.7291], ["C", "2i", 0.4505, 0.2079, 0.7339], ["C", "2i", 0.4513, 0.7244, 0.8535], ["O", "2i", 0.1561, 0.2542, 0.2672], ["O", "2i", 0.1521, 0.075, 0.5158], ["O", "2i", 0.2092, 0.0256, 0.3035], ["O", "2i", 0.2367, 0.8875, 0.7302], ["O", "2i", 0.5043, 0.8444, 0.6338], ["Cl", "2i", 0.1311, 0.3456, 0.0033], ["Cl", "2i", 0.1827, 0.0506, 0.0488], ["Cl", "2i", 0.3176, 0.6001, 0.929], ["Cl", "2i", 0.444, 0.8218, 0.9493]], "relaxed_in": "r²SCAN+rVV10", "starting_structure": "a measured one from the Crystallography Open Database"}, "ground_state": {"method": "r²SCAN+rVV10", "program": "our DFT code", "energy_above_hull_meV_per_atom": 263, "magnetic_order": "ferromagnetic", "kind_of_order_is_decided_in_this_method": false}, "notes_on_the_results": {"notes": ["What a shell has below the lowest energy that is counted, as in the 2s bands of N, O and F, is left out, so its count can be short. That limit may run through a band here, so the marks and centres of N 2p may depend on it.", "The remaining notes are on the crystal's structure and ground state.", "Its volume ends 6% smaller than in the measured structure from which it began. The calculation leaves out thermal and zero-point expansion.", "The magnetic order is undecided, since the lowest states are too close to rank with confidence."]}, "run_times": {"this_property": ["Our DFT code, r²SCAN+rVV10 single point with density of states (80 atoms, 36 k-points, 252-point k-mesh for the density of states, spin-polarised): 27 min on 16 vCPUs (Intel Xeon)."]}}